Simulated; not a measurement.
{"series": "Permittivity and gap: perovskite SrTiO₃ with 4 M for Sr in 8 formula units, with its cations in a quasi-random order, as a (110) film at 0% biaxial strain", "what_changes": "M", "about": "These values are gathered from the members' own records, and the series may have further members that aren't given here. A pair of members is compared in the methods that have both. The methods disagree on it if two put it in opposite orders, each by more than any stated margin, and it's otherwise too close to tell if one is within that margin. Signs are counted likewise. A percentage is null where the mean size is within the margin. Agreement between methods doesn't show that they're right.", "quantities": [{"quantity": "1000 over the static permittivity normal to the film", "methods_and_checks": ["DFT in VASP at 0 K, in small ordered cells, from structures that the learned potential PET-MAD proposed. Each functional has its own relaxations. A ferroelectric cell's permittivity is that of one frozen domain. So a dopant or strain that makes it more polar can lower it here, and yet raise it at room temperature, by bringing the Curie point nearer. No such permittivity has a check against measurements. Of the checks against measurements that bear on such cells, r²SCAN+rVV10 passed 2 and missed 4, as the members' records say. It missed the check of changes with doping and alloying. A doped cell is one arrangement in one shape of cell, either of which can decide the sign of a change. Undoped SrTiO₃ is slightly ferroelectric here in r²SCAN+rVV10 and PBEsol, but not in the LDA, so a change that undoes this can raise its permittivity. The real crystal isn't polar even when cold, because of its ions' quantum motion, which is left out here."], "members": [{"member": "Ba", "note": "As the cell repeats, its added Ba atoms form an endless network of sites under 4 Å apart. By formal charges, its ions' shifts give a polarisation in µC/cm² of 18.2 in r²SCAN+rVV10, 18.9 in PBEsol and 12.6 in the LDA. Its own record lists a doubt.", "r²SCAN+rVV10": 12.3, "PBEsol": 11.7, "LDA": 5.4}, {"member": "Ca", "note": "As the cell repeats, its added Ca atoms form an endless network of sites under 4 Å apart. Its own record lists a doubt."}]}, {"quantity": "1000 over the mean static permittivity", "methods_and_checks": ["DFT in VASP at 0 K, in small ordered cells, from structures that the learned potential PET-MAD proposed. Each functional has its own relaxations. A ferroelectric cell's permittivity is that of one frozen domain. So a dopant or strain that makes it more polar can lower it here, and yet raise it at room temperature, by bringing the Curie point nearer. No such permittivity has a check against measurements. Of the checks against measurements that bear on such cells, r²SCAN+rVV10 passed 2 and missed 4, as the members' records say. It missed the check of changes with doping and alloying. A doped cell is one arrangement in one shape of cell, either of which can decide the sign of a change. Undoped SrTiO₃ is slightly ferroelectric here in r²SCAN+rVV10 and PBEsol, but not in the LDA, so a change that undoes this can raise its permittivity. The real crystal isn't polar even when cold, because of its ions' quantum motion, which is left out here."], "members": [{"member": "Ba", "note": "As the cell repeats, its added Ba atoms form an endless network of sites under 4 Å apart. By formal charges, its ions' shifts give a polarisation in µC/cm² of 18.2 in r²SCAN+rVV10, 18.9 in PBEsol and 12.6 in the LDA. Its own record lists a doubt.", "r²SCAN+rVV10": 9.5, "PBEsol": 9.2, "LDA": 4.4}, {"member": "Ca", "note": "As the cell repeats, its added Ca atoms form an endless network of sites under 4 Å apart. Its own record lists a doubt.", "r²SCAN+rVV10": 6.0}]}, {"quantity": "the permittivity between fields of ±1 MV/cm normal to the film", "methods_and_checks": ["DFT in VASP at 0 K, in small ordered cells, from structures that the learned potential PET-MAD proposed. Each functional has its own relaxations. Of the checks against measurements that bear on such cells, r²SCAN+rVV10 passed none and missed 1, as the members' records say. A doped cell is one arrangement in one shape of cell, either of which can decide the sign of a change."], "members": [{"member": "Ba", "note": "As the cell repeats, its added Ba atoms form an endless network of sites under 4 Å apart. The field switches it in every functional. Its own record lists a doubt.", "r²SCAN+rVV10": 332.0, "PBEsol": 341.0, "LDA": 293.0}, {"member": "Ca", "note": "As the cell repeats, its added Ca atoms form an endless network of sites under 4 Å apart. Its own record lists a doubt."}]}, {"quantity": "the gap, in eV", "methods_and_checks": ["DFT in VASP at 0 K, in small ordered cells, from structures that the learned potential PET-MAD proposed. Each functional has its own relaxations, but for the hybrids and any G₀W₀, which are on the r²SCAN+rVV10 structures. Of the checks against measurements that bear on such cells, HSE06 passed 1 and missed none, as the members' records say. A doped cell is one arrangement in one shape of cell, either of which can decide the sign of a change."], "members": [{"member": "Ba", "note": "As the cell repeats, its added Ba atoms form an endless network of sites under 4 Å apart. Its own record lists a doubt.", "r²SCAN+rVV10": 2.52, "PBEsol": 2.12, "LDA": 1.95, "HSE06": 3.63, "dielectric-dependent hybrid": 3.59}, {"member": "Ca", "note": "As the cell repeats, its added Ca atoms form an endless network of sites under 4 Å apart. Its own record lists a doubt.", "r²SCAN+rVV10": 2.46, "PBEsol": 2.08, "LDA": 2.09, "HSE06": 3.61, "dielectric-dependent hybrid": 3.6}], "agreement": {"margin": 0.02, "all methods": {"on_each_member's_sign": {"agree": 2, "disagree": 0}, "on_each_pair's_order": {"agree": 0, "disagree": 1}}, "PBEsol against r²SCAN+rVV10": {"on_each_member's_sign": {"agree": 2, "disagree": 0}, "on_each_pair's_order": {"agree": 1, "disagree": 0}, "mean_difference": -0.39, "mean_absolute_difference_as_percent_of_the_mean_size": 15.7, "mean_absolute_difference_in_changes_between_members_as_percent_of_their_mean_size": 33.3}, "LDA against r²SCAN+rVV10": {"on_each_member's_sign": {"agree": 2, "disagree": 0}, "on_each_pair's_order": {"agree": 0, "disagree": 1}, "mean_difference": -0.47, "mean_absolute_difference_as_percent_of_the_mean_size": 18.9, "mean_absolute_difference_in_changes_between_members_as_percent_of_their_mean_size": 333.3}, "HSE06 against r²SCAN+rVV10": {"on_each_member's_sign": {"agree": 2, "disagree": 0}, "on_each_pair's_order": {"agree": 0, "disagree": 0, "too_close_to_tell": 1}, "mean_difference": 1.13, "mean_absolute_difference_as_percent_of_the_mean_size": 45.4, "mean_absolute_difference_in_changes_between_members_as_percent_of_their_mean_size": 66.7}, "dielectric-dependent hybrid against r²SCAN+rVV10": {"on_each_member's_sign": {"agree": 2, "disagree": 0}, "on_each_pair's_order": {"agree": 0, "disagree": 0, "too_close_to_tell": 1}, "mean_difference": 1.1, "mean_absolute_difference_as_percent_of_the_mean_size": 44.4, "mean_absolute_difference_in_changes_between_members_as_percent_of_their_mean_size": 116.7}}}]}